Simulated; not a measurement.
{"formula": "ZnSO4", "space_group": "Cmcm", "property": "band gap", "method": {"name": "HSE06, without phonons or spin–orbit coupling, but for the values that name the coupling", "program": "dft", "known_error": "In our tests on crystals other than halides to which it gave 4 to 6 eV, HSE06 missed 14 measured band gaps by 0.4 eV on average, nearly always too narrow, and 28 edges of absorption by as much, either way."}, "notes": ["Coordinates of k are in the reciprocal axes of the conventional cell."], "values": {"band_gap_eV": 5.89, "gap_type": "indirect", "valence_top_at": "zone-boundary point k = (0, 1, 0)", "conduction_bottom_at": "Γ", "least_direct_gap_eV": 6.3, "least_direct_gap_at": "Γ", "band_gap_with_spin_orbit_eV": 5.89}, "structure": {"cell": {"a": 5.22, "b": 7.867, "c": 6.483}, "sites": [["Zn", "4a", 0, 0, 0], ["S", "4c", 0, 0.3501, 0.25], ["O", "8f", 0, 0.2488, 0.0612], ["O", "8g", 0.2328, 0.4621, 0.25]], "relaxed_in": "r²SCAN", "starting_structure": "a calculated one from the Alexandria database"}, "ground_state": {"method": "r²SCAN", "program": "dft", "energy_above_hull_meV_per_atom": 0, "band_gap_eV": 4.54, "magnetic_order": "none"}, "notes_on_the_results": {"notes": ["Spin–orbit coupling doesn't change the gap in r²SCAN on this structure, and so is taken not to change HSE06's."]}, "run_times": {"this_property": ["HSE06 single point with band energies (12 atoms, 48 k-points, bands at 2 k-points): 10 s on 16 vCPUs (AMD EPYC).", "r²SCAN+SOC single point with band energies (12 atoms, 72 k-points, with a search for the band edges over many further k-points): 8 s on 16 vCPUs (AMD EPYC).", "Together these used 4.8 vCPU-minutes.", "Of these, the runs added for a study of the band edges with spin–orbit coupling (methods run: r²SCAN+SOC) used 2.1 vCPU-minutes.", "A calculation may also rest on runs that weren't added for it."]}}